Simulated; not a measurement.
{"formula": "Mo2C", "space_group": "P-31m", "property": "dilute substitutional solute", "of": {"solute": "Pd"}, "method": {"name": "r²SCAN supercell, relaxed in a fixed cell and corrected for its strain", "program": "dft", "known_error": "In pure non-magnetic metals, plain r²SCAN missed 22 measured heats of solution by 0.13 eV on average and up to 0.5, 32 changes of volume by 0.6 Å³ and up to 3.8, with transition metals' the worst, and 18 bindings with a vacancy by 0.07 eV and up to 0.2, and all three heats at saturation were 0.3 to 0.7 eV too high; no compound was checked."}, "notes": ["One atom of Pd took the place of one of Mo or C in a supercell of 72 atoms that repeats every 9.5 Å, and the atoms were relaxed in the fixed cell. Each of three unlike sites was calculated.", "An element's sites are numbered in the order in which the structure lists them."], "caution": "Some of these results are doubtful; see the notes after them.", "values": {"replaces": "Mo", "heat_of_solution_from_its_element_eV": 1.23, "chemical_potential_of_the_replaced_atom_for_that_heat_from_its_element_eV": -0.02, "heat_of_solution_at_saturation_eV": 1.34, "change_of_volume_Å3_per_solute_atom": 0.8}, "structure": {"cell": {"a": 5.214, "c": 4.756}, "sites": [["Mo", "6k", 0.3333, 0, 0.2485], ["C", "1a", 0, 0, 0], ["C", "2d", "1/3", "2/3", 0.5]], "relaxed_in": "r²SCAN", "starting_structure": "a calculated one from the Open Quantum Materials Database"}, "ground_state": {"method": "r²SCAN", "program": "dft", "energy_above_hull_meV_per_atom": 19, "magnetic_order": "none"}, "notes_on_the_results": {"notes": ["Its heat of solution on Mo is 1.23 eV, counted from fcc Pd (space group Fm-3m, ferromagnetic in r²SCAN, unlike the real metal; the moments lower that metal by about 10 meV per Pd atom). That is for the growth of the host that favours the solute most, with a chemical potential, counted from the element at 0 K, of −0.02 eV for Mo, in equilibrium with solid MoC from the Materials Project. The heat would be 4.04 eV on C1 and 4.58 eV on C2, in the growth that favours each. So those differences needn't be site preferences. The Pd prefers the site of Mo to that of C1 by 2.85 eV where the host is grown poorest in Mo, and the site of Mo to that of C1 by 2.79 eV where it is poorest in C. At saturation the heat on Mo is 1.34 eV, with chemical potentials, counted from the elements at 0 K, of −0.11 eV for Pd and −0.02 eV for Mo, in equilibrium with solid MoC from the Materials Project and solid MoPd₂ from the Materials Project. The higher the heat at saturation, the less dissolves.", "With the Pd on Mo, relaxing moves the nearest atoms: 3 C by 0.02 Å outwards on average. The Pd ends 0.13 Å off the site, and as nearest neighbours has 3 C at 2.08 to 2.19 Å. By the cell's stress and the host's bulk modulus, each atom of Pd would swell the crystal by 0.8 Å³, or 7% of a mean atom's volume. The Pd has next to no moment.", "On C1 the Pd would change the volume by +12.1 Å³, ends 1.23 Å off the site, and has 3 Mo at 2.36 Å. On C2 it would change the volume by +15.2 Å³, ends 0.86 Å off the site, and has 6 Mo at 2.36 to 2.78 Å and 2 C at 2.77 Å.", "No site between the atoms was calculated. Each cell was relaxed again after the Pd had been pushed 0.3 Å off its place, so that no symmetry could hold it. That lowered the cell's energy by 1.73 eV for the lone Pd on C1 and 0.83 eV for the lone Pd on C2, and the results above are for those forms. A lower form may still have been missed. Zero-point motion and the entropy of vibrations are left out.", "The remaining notes are on the crystal's structure and ground state.", "The crystal lies 19 meV per atom above another structure of this formula, one from the Materials Project in space group Pbcn."]}, "run_times": {"this_property": ["Choice of a supercell: 2 s on 16 vCPUs (AMD EPYC).", "r²SCAN single point, 2 runs (9 atoms, 1,536 k-points): 3 s each on one H100 GPU.", "r²SCAN single point, 10 runs: from 9 s (9 atoms, 1,536 k-points) to 8.9 min (72 atoms, 192 k-points) on 16 vCPUs, summing to 34 min.", "r²SCAN single point (72 atoms, 3×3×3 k-mesh, spin-polarised): 70 s on 4 vCPUs (AMD EPYC 9R45).", "r²SCAN relaxation in a fixed cell, 8 runs (72 atoms, 3×3×3 k-mesh): from 38 s (5 steps) to 4.0 min (11 steps) on 16 vCPUs (AMD EPYC), summing to 16 min.", "r²SCAN relaxation in a fixed cell (72 atoms, 3×3×3 k-mesh, 7 steps): 4 s on one H100 GPU.", "r²SCAN relaxation in a fixed cell, 2 runs (72 atoms, 3×3×3 k-mesh): 3.2 min (5 steps) and 3.8 min (7 steps) on 4 vCPUs.", "Together these used 14 vCPU-hours and 10 s of an H100.", "Its runs, timed or not, include those on the perfect crystal, but not any shared ones behind its elements' energies and its competing phases."]}}